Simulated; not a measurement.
{"property": "XPS core-level shifts at a defect", "host": "monoclinic ZrO₂", "formula": "ZrO2", "space_group": "P2_1/c", "defect": "Ge on a site of Zr next to an interstitial O", "symbol": "Ge_Zr–O_i(-2)", "charge": -2, "series": ["Core-level shifts of Ge in monoclinic ZrO₂", "Core-level shifts of the host's atoms around a guest on a site of Zr next to an interstitial O in monoclinic ZrO₂"], "method": "Every value is calculated by DFT, and not measured, in the plane-wave PAW program VASP 6.6.1. The cell has 144 sites, on a lattice from r²SCAN in our DFT code, with one mean-value k-point, a cutoff of 410 eV, a finer grid for the density than usual and the PAW files Ge_d_GW, O and Zr_sv. The start is the lowest state of this charge in an earlier search of many sites, shapes and spins, in r²SCAN and HSE06. Its relaxation is in the meta-GGA r²SCAN, as a closed shell. That state's bonds, charges and core levels are used to choose at most three atoms, within 5.5 Å of the defect. On that structure, r²SCAN, the screened hybrid HSE06 and the GGA PBEsol give each one's binding energy as the difference of two total energies (ΔSCF), without and with a whole core hole. Its electron leaves the cell, the valence electrons relax, and the atoms and the other core electrons are held. The hole has no spin, and there is no spin–orbit coupling. Such an energy holds a constant of the PAW file, so only its shift is given, from a reference in the same supercell. Our own code aligns each cell with the perfect one by its far atoms' core levels, and takes out the potential of a charged defect's images, as Kumagai and Oba's point charges (Phys. Rev. B 89, 195205) in the crystal's calculated static permittivity. Bader charges are from critic2, with the smooth valence density summed in the whole density's basins, so they can differ from all-electron ones. The warm-ups start from neutral atoms' density, which in a charged cell draws a harmless warning from VASP's mixer (BRMIX).", "definitions": "A positive shift is to a higher binding energy. It's that between two peaks of one sample, with one Fermi level, in the limit of few defects. A defect that moves the Fermi level also moves all the peaks together, which isn't counted. A charged defect's own potential is counted, with no screening by free carriers or by a nearby defect of the other sign. The initial-state part is from the Kohn–Sham core level in the ground state, and the screening part is the rest, which is negative where the electrons screen the hole better than at the reference. The final state is the one that an SCF with a closed shell reached, and there are no satellites, widths or intensities. Few atoms lie beside a dilute defect, so a shift doesn't show that its peak could be seen. A small v is a vacancy.", "lab_check": "This method missed its lab check, whose mark was a mean miss of 25%. On 36 shifts of a host's atom with one or two known bonds changed, r²SCAN's mean miss was 0.63 eV, or 56% of the measured shifts' mean size (59% in HSE06 and 52% in PBEsol). Of the 34 that were measured at 0.3 eV or more, it gave 33 the right sign and 1 almost no shift, but it gave the smaller shift of Si–H in silicon the wrong sign. All are lines of O, C, Si, Ge or As, so no metal's line was checked, and none was measured at a lone defect in a bulk crystal. They are of the same bond at a surface, at an interface or in a film, where its strain, screening and charge differ. Our shift was too large in 13 of the 14 where our defect was charged (mostly O–H), and too small in 15 of the 22 where it was neutral. On 6 shifts between two forms of a guest, mostly in heavily doped or implanted samples, r²SCAN's mean miss was 2.55 eV (89%), with every sign right. Most of that miss is from two shifts in SiO₂ between forms of opposite charge, which it made about 2.5 times too large.", "known_error": "In our tests in r²SCAN, a cell about twice as large moved 35 shifts at 16 charged defects by a mean 0.02 eV (1.5% of their mean size) and at most 0.08, and 12 shifts at 6 neutral ones by a mean 0.04 eV (6%) and at most 0.15, at a deep defect in silicon. A cutoff of 600 eV with harder PAW files for the light elements moved 20 shifts by a mean 0.01 eV (0.7%). Like atoms' core levels in the perfect cells differ by up to 0.04 eV, and mostly by under 0.01, so a shift of under 0.1 eV means little. Searching 61 defects again, with three times the random moves, found a lower state at 7 of their 183 stable charges (4%).", "lines": [{"line": "Ge 2p", "atom": "Ge3", "which": "the defect's own Ge", "neighbours_in_r²SCAN": "4 O at 1.80 to 1.84 Å", "Bader_charge_in_r²SCAN_e": 2.45, "against": "the line of Ge_Zr(0) in the same crystal", "shift_eV": {"r²SCAN": 0.01, "HSE06": -0.01, "PBEsol": 0.01}, "agreement_between_methods": "The three methods agree that it's within 0.1 eV of zero. They span 0.02 eV.", "parts_in_r²SCAN_eV": {"initial_state": -0.03, "screening": 0.04}, "alignment_and_images_included_in_r²SCAN_eV": -0.24, "reference_sites_in_r²SCAN": [{"neighbours": "6 O at 1.86 to 2.18 Å", "Bader_charge_e": 2.47}]}, {"line": "O 1s", "atom": "O2", "which": "part of the defect itself, on no site of O's own or sharing one", "neighbours_in_r²SCAN": "3 Zr at 2.04 to 2.28 Å and 4 O at 2.42 to 2.61 Å", "Bader_charge_in_r²SCAN_e": -1.27, "against": "the mean line of O's sites in the perfect crystal", "shift_eV": {"r²SCAN": -1.27, "HSE06": -1.33, "PBEsol": -1.2}, "agreement_between_methods": "The three methods agree on the sign. They span 0.13 eV, or 10% of their mean size.", "parts_in_r²SCAN_eV": {"initial_state": -1.14, "screening": -0.13}, "alignment_and_images_included_in_r²SCAN_eV": -0.34, "reference_sites_in_r²SCAN": [{"share": 0.5, "neighbours": "4 Zr at 2.15 to 2.27 Å", "Bader_charge_e": -1.36, "shift_from_the_mean_eV": 0.22}, {"share": 0.5, "neighbours": "3 Zr at 2.05 to 2.16 Å", "Bader_charge_e": -1.3, "shift_from_the_mean_eV": -0.22}]}, {"line": "Zr 3d", "atom": "Zr9", "which": "the Zr whose bonds the defect changes most, or one of several such, which is on or near a site of its own, 1.9 Å from the nearest part of the defect", "neighbours_in_r²SCAN": "8 O at 2.06 to 2.48 Å", "Bader_charge_in_r²SCAN_e": 2.64, "against": "the line of Zr in the perfect crystal", "shift_eV": {"r²SCAN": -0.66, "HSE06": -0.69, "PBEsol": -0.64}, "agreement_between_methods": "The three methods agree on the sign. They span 0.05 eV, or 8% of their mean size.", "parts_in_r²SCAN_eV": {"initial_state": -0.58, "screening": -0.08}, "alignment_and_images_included_in_r²SCAN_eV": -0.33, "reference_sites_in_r²SCAN": [{"neighbours": "7 O at 2.05 to 2.27 Å", "Bader_charge_e": 2.67}]}], "structure_in_r²SCAN": {"shape": "One O lies between the sites, with 3 Zr at 2.07 to 2.23 Å, 4 O at 2.43 to 2.59 Å and 1 Ge at 2.60 Å. One O lies between the sites, with 3 Zr at 2.04 to 2.28 Å and 4 O at 2.42 to 2.61 Å. One Ge lies on a 7-fold site of Zr, with 4 O at 1.80 to 1.84 Å. A 3-fold site of O is empty, 1.24 Å from the O, 1.34 Å from the O and 2.32 Å from the Ge. The empty site of O is of kind 2 of 2, which has 3 Zr at 2.05 to 2.16 Å in the perfect crystal.", "largest_force_eV_per_Å": 0.03, "triplet_above_the_closed_shell_at_this_structure_and_k_point_eV": 3.95, "nearest_and_most_shifted_atoms": {"columns": "atom, x, y and z (Å from the defect's middle), Bader charge (e), and initial-state shift (eV; Ge 2p, O 1s and Zr 3d) from its own site in the perfect crystal, or for one of the defect's own atoms from its reference", "rows": ["O1 0.750 0.990 -0.166 -1.29 -1.14", "O2 -0.293 -0.453 1.532 -1.27 -1.14", "Ge3 -0.566 -0.609 -1.738 +2.45 -0.03", "Zr4 1.538 -0.823 0.719 +2.65 -0.32", "O5 0.454 0.622 -2.557 -1.29 +0.16", "O6 0.830 -1.582 -1.148 -1.31 +0.33", "O7 -1.308 -1.844 -2.865 -1.34 +0.36", "O8 -1.841 0.305 -0.783 -1.33 +0.28", "Zr9 -0.829 1.524 1.064 +2.64 -0.58", "Zr10 2.018 1.847 -1.794 +2.68 +0.02", "Zr11 -1.358 -0.531 3.547 +2.66 -0.33", "O12 -0.424 1.265 3.226 -1.28 -0.53", "O13 3.095 0.500 -0.549 -1.33 -0.49", "O14 -1.910 0.635 -3.425 -1.33 -0.70", "O15 0.772 -2.728 1.319 -1.29 -0.64", "O16 -1.817 -2.275 -0.269 -1.32 -0.61", "O17 -2.665 0.547 1.940 -1.37 -0.54"]}, "references": {"Ge_Zr(0)": "One Ge lies on a 7-fold site of Zr, with 6 O at 1.86 to 2.18 Å."}, "primitive_cell_Å": ["5.1534 0.0000 -0.0098", "0.0000 5.2249 0.0000", "-0.8617 0.0000 5.2606"], "supercell_matrix": [[-1, -2, -1], [1, -2, 1], [-2, 1, 1]], "nearest_image_Å": 12.5}, "run_times": ["r²SCAN relaxation in VASP, with core levels and a triplet's single point, 2 runs (144 to 145 atoms): 1,234 to 1,751 s each on 16 vCPUs (AMD EPYC).", "r²SCAN relaxation of the perfect cell in VASP, with core levels (144 atoms): 244 s on 16 vCPUs (Intel Xeon).", "r²SCAN single point in VASP, and its Bader charges in critic2, 3 runs (144 to 145 atoms): 326 to 491 s each on 16 vCPUs (AMD EPYC, Intel Xeon).", "r²SCAN single points without a core hole and with each, in VASP, from a semilocal warm-up, 4 runs (144 to 145 atoms): 432 to 966 s each on 16 vCPUs (AMD EPYC, Intel Xeon).", "HSE06 single point without a core hole, in VASP, from a semilocal warm-up, 3 runs (144 to 145 atoms): 681 to 1,787 s each on 16 vCPUs (Intel Xeon).", "HSE06 single point with a core hole, in VASP, from a semilocal warm-up, 7 runs (144 to 145 atoms): 877 to 1,425 s each on 16 vCPUs (AMD EPYC).", "PBEsol single points without a core hole and with each, in VASP, from a semilocal warm-up, 4 runs (144 to 145 atoms): 310 to 710 s each on 16 vCPUs (AMD EPYC).", "PBEsol single point without a core hole, in VASP, from a semilocal warm-up (144 atoms): 203 s on 16 vCPUs (AMD EPYC)."]}